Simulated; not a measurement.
{"formula": "CsIO3", "space_group": "R3m", "property": "relaxed structure and ground state", "method": {"name": "optB88-vdW", "program": "VASP 6.6.1", "in_general": "The crystal is relaxed with density functional theory in VASP, a plane-wave PAW code, using optB88-vdW, a nonlocal van der Waals functional, with spin. DFT starts from a learned potential's guess (PET-MAD or PET-OMat) where that lies near the starting structure, and from the starting structure too where the guess goes far. A few collinear magnetic orders are tried wherever a moment survives, and the relaxation keeps the starting symmetry unless such an order lowers it. All this is at 0 K, for perfectly ordered crystals, without zero-point energy, spin–orbit coupling or a Hubbard U. VASP gives the energies, forces and stresses, and our own optimiser moves the atoms and the cell, with the stress corrected for the finite cutoff."}, "structure": {"cell": {"a": 6.568, "c": 8.097}, "sites": [["Cs", "3a", 0, 0, 0], ["I", "3a", 0, 0, 0.4812], ["O", "9b", 0.143, 0.857, 0.3752]], "relaxed_in": "optB88-vdW", "starting_structure": "a calculated one from the Open Quantum Materials Database", "before_relaxation": {"space_group": "R3m", "cell": {"a": 6.53, "c": 8.004}, "sites": [["Cs", "3a", 0, 0, 0], ["I", "3a", 0, 0, 0.4803], ["O", "9b", 0.1435, 0.8565, 0.373]]}}, "values": {"volume_Å3_per_atom": 20.16, "density_g_per_cm3": 5.07, "formation_energy_eV_per_atom": -1.13, "band_gap_eV": 2.86, "least_direct_gap_eV": 2.86, "magnetic_order": "none"}, "notes_on_the_results": {"notes": ["Relaxed CsIO₃: space group R3m, 5 atoms in the primitive cell, 20.16 Å³ per atom, 5.07 g/cm³", "Neighbours: Cs has 12 O (3 at 3.20, 6 at 3.31 and 3 at 3.45 Å) [CsO₁₂ cuboctahedron]. I has 3 O at 1.84 Å [IO₃ trigonal pyramid]. O has 1 I at 1.84 Å and 4 Cs (1 at 3.20, 2 at 3.31 and 1 at 3.45 Å).", "Formation energy: −1.130 eV per atom, from bcc Cs (space group Im-3m), solid I₂ (space group Cmce) and O₂ molecules.", "Magnetism: no moments survive from a start with parallel spins.", "Band gap (optB88-vdW): 2.86 eV, direct, at the zone-boundary point k = (0, 0, 1.5). Here k is in the reciprocal axes of the conventional cell."]}, "run_times": {"this_calculation": ["VASP, optB88-vdW single point, 2 runs (5 atoms): 22 s (54 k-points, spin-polarised, light settings) and 44 s (256 k-points) on 16 vCPUs (Intel Xeon).", "The learned potential PET-OMat, finite-difference Hessian to precondition DFT's relaxation (5 atoms): 7 s on 4 vCPUs (Intel Xeon).", "VASP, optB88-vdW relaxation (5 atoms, 54 k-points, 4 steps): 53 s on 16 vCPUs (AMD EPYC).", "VASP, optB88-vdW single point with band energies (5 atoms, 108 k-points, bands at 86 k-points): 53 s on 16 vCPUs (Intel Xeon).", "Together these used 46 vCPU-minutes."]}}